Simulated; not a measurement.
{"title": "Ru dissolved in NiSi", "series": ["Guests in NiSi, between the sites", "Guests in NiSi, on the Ni site", "Guests in NiSi, on the Si site", "Ru in silicides, between the sites", "Ru in silicides, on a metal's site", "Ru in silicides, on a non-metal's site"], "method": "Plane-wave PAW DFT in our DFT code, in a neutral periodic cell of the ideal crystal, of fixed size, at 0 K, with no zero-point energy or spin–orbit coupling. The learned potential PET-MAD-S 1.6 proposed starting structures, and gives none of the values. r²SCAN relaxed them with quicker settings: a 2×2×2 k-mesh, a smearing of 0.2 eV, coarser grids, larger cores for a host's late metals, and plane waves that fade out around 390 eV. r²SCAN's energies are single points at those structures, on a 6×6×6 mesh (interpolated from a coarser one) with that cutoff at 510 eV and a search for lower electronic and magnetic states, and are extrapolated from a smearing of 0.1 eV to none. PBEsol, RPBE and optB86b-vdW gave single points on the coarse mesh, with spin only where r²SCAN has moments and with those structures stretched to each one's own lattice, and take r²SCAN's correction for the mesh.", "definitions": "A solution energy is that of putting one guest atom in the crystal, and is positive where that costs energy. The guest comes from hexagonal close-packed Ru. A removed host atom goes to a reservoir at either of two limits. Each is where the host meets that pure element (face-centred cubic Ni; diamond-cubic Si) or, if that comes first, where the other element's vacancies cost nothing. Each method has its own limits, which are named as in r²SCAN. These are outer bounds, which ignore antisites, the host's other compounds and any that the guest would form. A relaxation volume is by how much the defect would swell the crystal at a fixed shape (which the bulk modulus also assumes), from the cell's pressure. The strain energy is roughly what that swelling would take off the solution energy, and hasn't been taken off. A route's highest saddle includes the making of any vacancy, and so is its activation energy in equilibrium, along its easiest direction. Routes and sites that aren't listed aren't compared, and may be lower.", "known_errors": "These solution energies haven't been checked against measurements. Interstitials' barriers in compounds haven't been checked against measurements. In compounds, activation energies were on average 51% off the measured ones, and 9 of 10 were too high. That misses our mark for the values. In tests, a final mesh 1.6 times as dense moved 9 solution energies by 0.03 eV on average (0.9% of their size, and 0.06 eV at most). Cells of twice the size moved 15 solution energies by 0.05 eV on average (1.4% of their size, and 0.19 eV at most). VASP in our DFT code's place moved 9 solution energies by 0.01 eV on average (0.3% of their size, and 0.03 eV at most).", "host": {"name": "NiSi", "structure": "MnP type", "space_group": "Pnma (62)", "r²SCAN lattice constants, Å": [5.113, 3.343, 5.57], "r²SCAN bulk modulus, GPa": 182, "supercell": "96 sites, at least 11.14 Å from their images", "formation energy, eV per atom": {"r²SCAN": -0.47, "PBEsol": -0.59, "RPBE": -0.46, "optB86b-vdW": -0.49}, "r²SCAN mean Bader charges, e": {"Ni": -0.53, "Si": 0.53}, "r²SCAN chemical potentials, in eV from the pure elements'": {"Ni-rich": {"Ni": 0.0, "Si": -0.95}, "Si-rich": {"Ni": -0.95, "Si": 0.0}}}, "sites": {"on the Ni site": {"solution energy, eV": {"against pure Ni": {"r²SCAN": -0.18, "PBEsol": 0.06, "RPBE": -0.18, "optB86b-vdW": -0.05}, "Ni-rich": {"r²SCAN": -0.18, "PBEsol": 0.06, "RPBE": -0.18, "optB86b-vdW": -0.05}, "Si-rich": {"r²SCAN": -1.13, "PBEsol": -1.13, "RPBE": -1.11, "optB86b-vdW": -1.03}}, "agreement": "r²SCAN, PBEsol, RPBE and optB86b-vdW put its value against pure Ni from -0.18 to 0.06 eV, a spread of 133% of r²SCAN's value, and differ on its sign.", "in r²SCAN": {"guest's nearest atoms' distances, Å": {"Si": [2.31, 2.34, 2.35, 2.4, 2.41, 2.42], "Ni": [2.68, 2.7, 2.75, 2.76]}, "guest's Bader charge, e": -1.08, "guest's Bader volume, Å³": 16.7, "guest's moment, μB": 0.0, "relaxation volume, Å³": 4.8, "those distances in the perfect crystal, Å": {"Si": [2.26, 2.31, 2.31, 2.36, 2.39, 2.39], "Ni": [2.65, 2.65, 2.69, 2.69]}, "guest's distance from the site, Å": 0.01, "largest move of a host atom, Å": 0.07, "strain energy of the fixed cell, eV": 0.01, "atoms around the guest (x y z from it, Å)": "Si 1.71 0.01 1.56; Si 0.96 -1.69 -1.32; Si 0.95 1.70 -1.31; Si -0.88 0.01 -2.23; Si -1.63 -1.67 0.61; Si -1.62 1.69 0.60; Ni 2.59 0.01 -0.67; Ni -2.61 0.01 -0.69; Ni 0.07 -1.71 2.15; Ni 0.07 1.73 2.15; Ni -0.01 -3.33 0.00; Ni -0.01 3.36 0.00; Si -0.88 0.01 3.35"}}, "on the Si site": {"solution energy, eV": {"against pure Si": {"r²SCAN": 2.48, "PBEsol": 2.69, "RPBE": 2.31, "optB86b-vdW": 2.46}, "Ni-rich": {"r²SCAN": 1.54, "PBEsol": 1.51, "RPBE": 1.38, "optB86b-vdW": 1.48}, "Si-rich": {"r²SCAN": 2.48, "PBEsol": 2.69, "RPBE": 2.31, "optB86b-vdW": 2.46}}, "agreement": "r²SCAN, PBEsol, RPBE and optB86b-vdW put its value against pure Si from 2.31 to 2.69 eV, a spread of 15% of r²SCAN's value.", "in r²SCAN": {"guest's nearest atoms' distances, Å": {"Ni": [2.42, 2.42, 2.61, 2.61, 2.66, 2.7, 2.96], "Si": [2.49, 2.49, 2.56, 3.0, 3.01, 3.04]}, "guest's Bader charge, e": -0.28, "guest's Bader volume, Å³": 15.6, "guest's moment, μB": 0.0, "relaxation volume, Å³": 1.6, "those distances in the perfect crystal, Å": {"Ni": [2.26, 2.31, 2.31, 2.36, 2.39, 2.39], "Si": [2.65, 2.65]}, "guest's distance from the site, Å": 0.46, "largest move of a host atom, Å": 0.41, "strain energy of the fixed cell, eV": 0.0, "atoms around the guest (x y z from it, Å)": "Ni 0.85 -2.03 -1.00; Ni 0.84 2.03 -1.00; Si 1.49 -1.58 1.22; Si 1.49 1.59 1.22; Si 2.22 0.01 -1.28; Ni -1.90 -1.78 -0.17; Ni -1.89 1.79 -0.17; Ni -1.89 0.01 1.87; Ni 0.64 0.01 2.63; Ni 0.61 0.01 -2.89; Si -2.68 0.01 -1.34; Si -0.94 -1.69 -2.31; Si -0.94 1.71 -2.32; Si -0.26 -3.34 0.43; Si -0.26 3.36 0.43"}}, "added, as an interstitial": {"solution energy, eV": {"r²SCAN": 0.58, "PBEsol": 0.78, "RPBE": 0.48, "optB86b-vdW": 0.64}, "agreement": "r²SCAN, PBEsol, RPBE and optB86b-vdW put it from 0.48 to 0.78 eV, a spread of 52% of r²SCAN's value.", "in r²SCAN": {"form": "The guest is on a site of Ni, 0.07 Å from its centre. An atom of Ni (4.1 Å from the guest) lies off the sites, 2.12 Å from an atom of Si.", "guest's nearest atoms' distances, Å": {"Si": [2.31, 2.32, 2.33, 2.36, 2.4, 2.41], "Ni": [2.66, 2.72, 2.73, 2.79]}, "guest's Bader charge, e": -1.18, "guest's Bader volume, Å³": 16.8, "guest's moment, μB": 0.0, "relaxation volume, Å³": 18.1, "atoms around the guest (x y z from it, Å)": "Si 1.70 0.08 -1.57; Si -1.63 1.56 -0.54; Si 0.95 -1.65 1.34; Si 0.94 1.73 1.30; Si -0.89 0.04 2.23; Si -1.66 -1.62 -0.64; Ni 2.57 0.05 0.66; Ni 0.06 -1.64 -2.16; Ni -2.64 0.00 0.71; Ni 0.09 1.72 -2.19; Ni -0.02 -3.23 -0.02; Ni 0.07 3.42 0.10", "strain energy of the fixed cell, eV": 0.16}}}, "compared": {"Ni-rich": {"lowest of these sites": {"r²SCAN": "Ni site", "PBEsol": "Ni site", "RPBE": "Ni site", "optB86b-vdW": "Ni site"}, "each route's highest saddle over the guest on its lowest site, eV": {"as an interstitial": {"r²SCAN": 3.83, "PBEsol": 3.65, "RPBE": 3.39, "optB86b-vdW": 3.53}, "by Ni vacancies": {"r²SCAN": 4.93, "PBEsol": 4.73, "RPBE": 4.49, "optB86b-vdW": 4.6}}, "lowest of these routes": {"r²SCAN": "as an interstitial", "PBEsol": "as an interstitial", "RPBE": "as an interstitial", "optB86b-vdW": "as an interstitial"}}, "Si-rich": {"lowest of these sites": {"r²SCAN": "Ni site", "PBEsol": "Ni site", "RPBE": "Ni site", "optB86b-vdW": "Ni site"}, "each route's highest saddle over the guest on its lowest site, eV": {"as an interstitial": {"r²SCAN": 4.78, "PBEsol": 4.83, "RPBE": 4.31, "optB86b-vdW": 4.51}, "by Ni vacancies": {"r²SCAN": 3.98, "PBEsol": 3.55, "RPBE": 3.56, "optB86b-vdW": 3.62}}, "lowest of these routes": {"r²SCAN": "by Ni vacancies", "PBEsol": "by Ni vacancies", "RPBE": "by Ni vacancies", "optB86b-vdW": "by Ni vacancies"}}}, "run_times": ["r²SCAN relaxation of the perfect supercell, in our DFT code (96 atoms): 26 s on 16 vCPUs (AMD EPYC).", "r²SCAN single points at the full cutoff, on the fine mesh with a search for lower electronic states, and on the coarse mesh, in our DFT code, 11 runs (96 to 97 atoms): 622 to 1,377 s each on 16 vCPUs (AMD EPYC).", "single points in PBEsol, RPBE, optB86b-vdW, in our DFT code, 4 runs (96 to 97 atoms): 66 to 658 s each on 8 vCPUs (AMD EPYC).", "relaxations of a reference crystal or molecule in each functional, in our DFT code, 8 runs (1 to 8 atoms): 6 to 66 s each on 8 vCPUs (AMD EPYC).", "a search for single sites' forms with the learned potential PET-MAD-S 1.6, which only proposes structures, 2 runs (96 atoms): 43 to 76 s each on 4 vCPUs (AMD EPYC, Intel Xeon).", "r²SCAN relaxations of one site, in our DFT code, 2 runs (96 atoms): 56 to 89 s each on 8 vCPUs (AMD EPYC).", "a search for forms and paths with the learned potential PET-MAD-S 1.6, which only proposes structures (97 atoms): 1,275 s on 8 vCPUs (AMD EPYC).", "a stretch of the search for the lowest path, which is many r²SCAN relaxations and elastic bands, in our DFT code, 2 runs (97 atoms): 184 to 2,758 s each on 16 vCPUs (AMD EPYC)."]}